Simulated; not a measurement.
{"formula": "YbB6", "space_group": "Pm-3m", "property": "Seebeck coefficient against doping and temperature", "of": {"carriers": "electrons"}, "method": {"name": "Boltzmann equation at a constant relaxation time, on r²SCAN's bands with spin–orbit coupling", "program": "The DFT code and BoltzTraP2 26.3.1", "known_error": "In our tests on six undoped semimetals at 300 K, it had the wrong sign in four, and missed the measured coefficients by 9 to 177 μV/K. In later tests with the DFT code on ScAs and WSi₂, whose bands overlap by over 1 eV, it had the right signs, and missed their small coefficients by up to 7 μV/K. In our tests on 18 doped crystals with gaps under 1 eV in r²SCAN, it missed 76 measured coefficients by 24 μV/K in the median, and nine in ten by under 100."}, "notes": ["BoltzTraP2 interpolated the bands from 276 k-points that symmetry leaves distinct, and misses further points near the edges by about 1 meV.", "The undoped values hang on the gap, and the coefficient above all on the assumption that electrons and holes have the same relaxation time.", "Each mass is that of one parabolic band with as many electrons and the same conductivity or Seebeck coefficient. Those are of the electrons alone, and count the undoped crystal's own among them.", "While one sign of carrier conducts, the coefficient depends on how the relaxation time changes with energy, and not on its length. The second set of values has scattering in proportion to the density of states, which in doped crystals missed measurements by more, nearly always falling short, and sometimes had the wrong sign.", "Doping only moves the Fermi level in the static crystal's bands, which is crude at 10²¹ per cm³. Phonon drag and polarons are left out, and whether the crystal can be so doped or so heated isn't calculated.", "The remaining notes are on the crystal's structure and ground state.", "r²SCAN binds trivalent Yb too weakly, by about 0.6 eV for each Yb atom beyond its usual error, and divalent YbCl₂ by 0.4, in our tests against measurement. It also puts Yb's filled 4f levels too high, which narrows the gap of a compound of divalent Yb or closes it."], "caution": "Some of these results are doubtful; see the notes after them.", "structure": {"cell": {"a": 4.111}, "sites": [["Yb", "1a", 0, 0, 0], ["B", "6f", 0.2006, 0.5, 0.5]], "relaxed_in": "r²SCAN", "starting_structure": "a calculated one from the Materials Project"}, "values": {"net_doping_per_cm3": [1e+18, 1e+19, 1e+20, 1e+21], "seebeck_coefficient_microvolt_per_K": {"300 K": [-121, -120, -118, -90], "600 K": [-101, -100, -99, -87], "900 K": [-91, -91, -90, -82]}, "seebeck_coefficient_with_scattering_by_density_of_states_microvolt_per_K": {"300 K": [-192, -192, -188, -142], "600 K": [-131, -131, -129, -109], "900 K": [-104, -104, -103, -91]}, "conductivity_over_relaxation_time_1e18_per_ohm_m_s": {"300 K": [28, 28, 29, 46], "600 K": [73, 73, 74, 90], "900 K": [120, 120, 120, 130]}, "undoped_seebeck_coefficient_microvolt_per_K": {"300 K": -121, "600 K": -101, "900 K": -91}, "undoped_seebeck_coefficient_with_scattering_by_density_of_states_microvolt_per_K": {"300 K": -192, "600 K": -131, "900 K": -104}, "undoped_conductivity_over_relaxation_time_1e18_per_ohm_m_s": {"300 K": 28, "600 K": 73, "900 K": 120}, "undoped_carriers_of_each_sign_per_cm3": {"300 K": 7.4e+20, "600 K": 1.6e+21, "900 K": 2.3e+21}, "fermi_level_above_the_conduction_band_bottom_eV": {"300 K": [0.03, 0.03, 0.03, 0.06], "600 K": [0.1, 0.1, 0.1, 0.13], "900 K": [0.18, 0.18, 0.18, 0.21]}, "conductivity_mass_in_electron_masses": {"300 K": [0.78, 0.78, 0.78, 0.76], "600 K": [0.64, 0.64, 0.63, 0.61], "900 K": [0.55, 0.55, 0.55, 0.53]}, "seebeck_mass_in_electron_masses": {"300 K": [4.5, 4.5, 4.4, 3.8], "600 K": [2.7, 2.7, 2.7, 2.4], "900 K": [1.9, 1.9, 1.9, 1.8]}, "highest_power_factor_over_relaxation_time_1e10_W_per_m_K2_s": {"300 K": 41, "600 K": 74, "900 K": 97}, "doping_at_that_power_factor_per_cm3": {"300 K": 3e+20, "600 K": 1e+17, "900 K": 1e+17}, "seebeck_coefficient_at_that_power_factor_microvolt_per_K": {"300 K": -113, "600 K": -101, "900 K": -91}, "gap_of_these_bands_eV": 0.03}, "ground_state": {"method": "r²SCAN", "program": "dft", "energy_above_hull_meV_per_atom": 0, "magnetic_order": "none"}, "notes_on_the_results": {"notes": ["The undoped crystal's own electrons and holes change the coefficient by 10 μV/K or more up to 10²¹ per cm³ at 300 K, up to 10²¹ at 600 K and up to 10²¹ at 900 K, and the second set's often at heavier doping and lower temperature too. Those values hang on the gap, and on giving electrons and holes the same relaxation time. r²SCAN usually makes a gap too narrow.", "The bands have a gap of 0.03 eV, against a gap or overlap of under 0.05 eV without spin–orbit coupling. A narrow gap or an overlap can change much with the method, and these results with it. r²SCAN puts empty f bands too low and filled ones too high, so these results would be unreliable if the narrow f bands of Yb lay near a band edge, which this calculation doesn't tell.", "Within 0.3 eV of their bottom, the conduction bands have minima at a point near k = (0.5, 0.11, 0) (3 valleys). Here k is in the reciprocal axes of the conventional cell. Valleys with a barrier of under 15 meV between them count as one.", "If the real crystal has a gap, even HSE06 may leave it too narrow or closed, since the structure was relaxed without one, which can move the bonds that set it.", "The highest power factor is sought among the dopings of 10¹⁷ to 10²¹ per cm³ that give the coefficient the carriers' own sign, and leave the Fermi level within 0.5 eV of the gap. At 600 and 900 K it is still rising at one of those limits. At 900 K its coefficient is under 100 μV/K in size, so the carriers' own conduction of heat would leave a poor thermoelectric.", "The remaining notes are on the crystal's structure and ground state.", "Spin–orbit coupling takes the ground state's density of states at the Fermi level from 0.25 to 0.50 per eV per atom."]}, "run_times": {"this_property": ["r²SCAN+SOC single point with band energies, 3 runs (7 atoms, 686 k-points): from 4 s (bands at 35 k-points) to 9 s (bands at 163 k-points) on 16 vCPUs (AMD EPYC), summing to 22 s.", "BoltzTraP2, band interpolation and Boltzmann transport (7 atoms, 8 bands, 276 irreducible k-points): 11 s on 4 vCPUs (AMD EPYC).", "BoltzTraP2, band interpolation and search for valleys (7 atoms, 8 bands, 276 irreducible k-points): 7 s on 4 vCPUs (AMD EPYC).", "Together these used 7.1 vCPU-minutes."]}}